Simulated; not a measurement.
{"formula": "LiScTl2", "space_group": "P4/mmm", "property": "relaxed structure and formation energy", "method": {"name": "r²SCAN", "program": "our DFT code", "known_error": "On alloys and other crystals with few anions or none in our tests, it missed measured formation enthalpies by 0.05 eV per atom and volumes by 1.5% on average. Its competing phases and elements may have used any of our builds. Put on one zero, their energies agreed within 0.13 meV per atom in nine of ten, but about one magnetic run in fifty ended in another state."}, "notes": ["A learned potential took the relaxation's first steps, and DFT finished it. No distortion of lower symmetry was looked for, except any that an order of spins or orbitals brings, so the crystal may be unstable against one.", "The values with spin–orbit coupling rest on a further run, with no atom moved. All the others leave it out. In our tests on six compounds, our DFT code and VASP differed by 0.01 eV per atom on average in the coupling's effect on the formation energy.", "The hull is built from a list of measured and predicted phases of these elements, in the same method. Most of those were relaxed by a learned potential and then loosely by DFT, which in a few left the potential's cell as it was.", "In our tests the cohesive energies of 22 transition metals missed by 0.4 eV per atom on average, and a compound carries its elements' errors in proportion.", "Without spin–orbit coupling, which lowers free atoms of Tl, Pb, Bi and Po, the cohesive energy is too high.", "The states at the Fermi level are averaged over about 0.1 eV.", "The formation energy is relative to bcc Li, hcp Sc (ferromagnetic in r²SCAN, unlike the real metal; the moments lower that metal by about 40 meV per Sc atom) and hcp Tl."], "caution": "Some of these results are doubtful; see the notes after them.", "structure": {"cell": {"a": 4.914, "c": 3.635}, "sites": [["Li", "1a", 0, 0, 0], ["Sc", "1c", 0.5, 0.5, 0], ["Tl", "2e", 0, 0.5, 0.5]], "relaxed_in": "r²SCAN", "before_relaxation": {"source": "a calculated one from the Open Quantum Materials Database", "space_group": "P4/mmm", "cell": {"a": 4.942, "c": 3.644}, "sites": [["Li", "1a", 0, 0, 0], ["Sc", "1c", 0.5, 0.5, 0], ["Tl", "2e", 0, 0.5, 0.5]]}}, "values": {"formation_energy_eV_per_atom": -0.338, "energy_above_hull_meV_per_atom": 0, "cohesive_energy_eV_per_atom": 2.78, "band_gap_eV": 0.0, "states_at_fermi_level_per_eV_per_atom": 0.45, "unenhanced_sommerfeld_coefficient_mJ_per_K2_per_mol_of_atoms": 1.07, "density_g_per_cm3": 8.72, "volume_Å3_per_atom": 21.94, "magnetic_order": "none", "formation_energy_with_spin_orbit_eV_per_atom": -0.384, "band_gap_with_spin_orbit_eV": 0.0, "states_at_fermi_level_with_spin_orbit_per_eV_per_atom": 0.48, "dimensions_of_bonding": 3, "is_polar": false, "nearest_neighbours_Å": {"Li–Tl": 3.06, "Sc–Tl": 3.06}, "neighbours": {"Li": "8 Tl at 3.06 Å and 4 Sc at 3.47 Å", "Sc": "8 Tl at 3.06 Å, 4 Li at 3.47 Å and 2 Sc at 3.63 Å", "Tl": "4 Li at 3.06 Å, 4 Sc at 3.06 Å and 4 Tl at 3.47 Å"}, "shortest_distances_of_other_pairs_Å": {"Li–Li": 3.63}, "lowest_mixture_of_other_formulas": [{"formula": "LiTl", "space_group": "Pm-3m", "share_of_atoms": 0.5, "formation_energy_eV_per_atom": -0.251, "structure_is_from": "the Materials Project"}, {"formula": "ScTl", "space_group": "P4/mmm", "share_of_atoms": 0.5, "formation_energy_eV_per_atom": -0.354, "structure_is_by_analogy": true}], "energy_above_that_mixture_meV_per_atom": -35}, "notes_on_the_results": {"notes": ["Learned potentials relaxed some other structures of this formula and put them higher, and DFT didn't calculate them, so one may still be lower.", "No lower state came from starting with parallel or opposed spins."]}, "run_times": {"relaxation_and_ground_state": ["The learned potential PET-MAD, first guess at the structure, which DFT may not use (4 atoms): 16 s on 4 vCPUs (AMD EPYC).", "Our DFT code, r²SCAN single point, 10 runs: from 7 s (4 atoms, 350 k-points, light settings) to 19 s (8 atoms, 180 k-points, spin-polarised, light settings) on 4 vCPUs (Intel Xeon), summing to 1.8 min.", "Our DFT code, r²SCAN relaxation, 2 runs (4 atoms, 432 k-points): 10 s (2 steps) and 14 s (7 steps) on 4 vCPUs (Intel Xeon).", "Our DFT code, r²SCAN relaxation (4 atoms, 2,420 k-points, 5 steps): 19 s on 16 vCPUs (Intel Xeon).", "Our DFT code, r²SCAN single point with band energies (4 atoms, 504 k-points, bands at 239 k-points): 14 s on 4 vCPUs (Intel Xeon).", "Our DFT code, r²SCAN single point with density of states (4 atoms, 1,728 k-points): 22 s on 4 vCPUs (Intel Xeon).", "Our DFT code, r²SCAN+SOC single point with density of states (4 atoms, 1,728 k-points): 21 s on 16 vCPUs (Intel Xeon).", "Together these used 23 vCPU-minutes."]}}